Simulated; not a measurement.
{"formula": "Hg2NpBr4", "space_group": "P-1", "property": "relaxed structure and formation energy", "method": {"name": "r²SCAN+U (U = 1 eV on Np)", "program": "dft", "known_error": "On 18 oxides and halides of Np and Pu in our tests, each left out of the fit of its elements' energies, it missed measured formation enthalpies by 0.04 eV per atom on average, but, partly against estimated enthalpies, it put some halides 0.05 to 0.27 too low."}, "notes": ["The values with spin–orbit coupling rest on a further run, with no atom moved and the spins started along c. All the others leave it out.", "The hull is built from a list of measured and predicted phases of these elements, in the same method. Most of those were relaxed by a learned potential and then loosely by DFT, which in a few left the potential's cell as it was.", "The energies of the metals with a U, and of O₂, F₂ and Cl₂, each have a shift that is fitted to measured formation enthalpies.", "In our tests on halides, partly against estimated enthalpies, the method favoured trivalent Np too much, by up to 0.25 eV per atom, which bears on the energy above the hull.", "A label such as Hg1 counts that element's sites, in the structure's order.", "The formation energy is relative to solid Hg, Np's fitted energy and solid Br₂.", "Our list of phases has no other structure of this formula, so none was compared.", "The moments on neptunium are the spins alone, without the orbital moment, which opposes the spin and is usually as large or larger. The real moments on neptunium, and their order, may be quite different, or they may vanish.", "Neptunium has no stable isotope, so this crystal is radioactive.", "The formation energy isn't corrected for spin–orbit coupling.", "In our tests on NpO₂ and PuO₂, the gap in r²SCAN+U was 0.9 to 1.4 eV too narrow (against the measured gaps in McCleskey et al., J. Appl. Phys. 113, 013515, 2013).", "With spin–orbit coupling a gap in r²SCAN+U is usually too narrow, so it needn't be nearer the real one than the gap without.", "r²SCAN+U can choose the wrong magnetic order, or give one to a crystal that really has none."], "caution": "Some of these results are doubtful; see the notes after them.", "structure": {"cell": {"a": 7.353, "b": 9.295, "c": 8.408, "alpha": 104.11, "beta": 61.87, "gamma": 86.57}, "sites": [["Hg", "2i", 0.2196, 0.1121, -0.0938], ["Hg", "2i", 0.0836, 0.9705, 1.1925], ["Np", "2i", 0.3407, 0.5493, 0.3328], ["Br", "2i", 0.118, 0.3065, 0.455], ["Br", "2i", 0.2539, 0.4577, 0.0181], ["Br", "2i", 0.3241, 0.6722, 0.6962], ["Br", "2i", 0.3267, 0.8781, 0.3535]], "relaxed_in": "r²SCAN+U (U = 1 eV on Np)", "before_relaxation": {"source": "a calculated one from the Alexandria database", "space_group": "P-1", "cell": {"a": 6.558, "b": 8.839, "c": 10.14, "alpha": 86.92, "beta": 80.02, "gamma": 85.48}, "sites": [["Hg", "2i", 0.2192, 0.1571, 0.072], ["Hg", "2i", 0.2791, 0.8508, 0.9336], ["Np", "2i", 0.2701, 0.5842, 0.3873], ["Br", "2i", 0.1214, 0.2916, 0.4882], ["Br", "2i", 0.1936, 0.5338, 0.1379], ["Br", "2i", 0.351, 0.5965, 0.6593], ["Br", "2i", 0.4084, 0.8609, 0.3124]]}}, "values": {"formation_energy_eV_per_atom": -1.225, "energy_above_hull_meV_per_atom": 52, "band_gap_eV": 1.17, "gap_is_direct": false, "least_direct_gap_eV": 1.31, "density_g_per_cm3": 6.61, "volume_Å3_per_atom": 34.37, "magnetic_order": "ferromagnetic", "kind_of_order_is_decided_in_this_method": false, "net_moment_μB_per_formula_unit": 4.0, "band_gap_with_spin_orbit_eV": 0.96, "dimensions_of_bonding": 3, "is_polar": false, "nearest_neighbours_Å": {"Hg–Hg": 2.81, "Hg–Br": 2.9, "Np–Br": 2.93}, "neighbours": {"Hg1": "2 Hg at 2.81 and 2.82 Å and 2 Br at 3.03 and 3.18 Å [1 more Br at 3.79 Å]", "Hg2": "2 Hg at 2.81 and 2.82 Å and 3 Br (1 at 2.90, 1 at 3.42 and 1 at 3.46 Å) [HgBr₃, with angles of 64, 75 and 87°; 2 more Br at 3.88 to 3.94 Å]", "Np": "7 Br at 2.93 to 3.03 Å", "Br1 and Br3": "2 Np at 2.93 to 3.00 Å (103 to 105° apart)", "Br2": "2 Np at 2.95 and 3.03 Å and 1 Hg at 3.18 Å", "Br4": "3 Hg (1 at 2.90, 1 at 3.03 and 1 at 3.42 Å) and 1 Np at 3.01 Å"}, "lowest_mixture_of_other_formulas": [{"formula": "NpBr3", "space_group": "P6_3/m", "share_of_atoms": 0.571, "formation_energy_eV_per_atom": -1.975, "structure_is_from": "the Materials Project"}, {"formula": "HgBr", "space_group": "I4/mmm", "share_of_atoms": 0.286, "formation_energy_eV_per_atom": -0.517, "structure_is_from": "the Materials Project"}, {"formula": "Hg", "share_of_atoms": 0.143}], "energy_above_that_mixture_meV_per_atom": 52}, "notes_on_the_results": {"notes": ["DFT reaches this structure both by itself and after a learned potential has taken the relaxation's first steps. No distortion of lower symmetry was looked for, except any that an order of spins or orbitals brings, so the crystal may be unstable against one.", "The lowest orders that were compared lie within 1 meV per magnetic atom of each other, so in this method the crystal would order only below about 10 K, if at all, unless other pairs of spins couple more strongly.", "The crystal's relaxation moved far from the starting structure.", "Through its 2 Br, Hg1 shares an edge with 1 Np, and corners with 2 Hg (Hg–Br–Hg 107 to 143°) and 1 Np. Through its 3 Br, Hg2 shares edges with 1 Hg and 1 Np, and corners with 2 Hg (Hg–Br–Hg 107 to 143°) and 2 Np. Through its 7 Br, Np shares edges with 2 Hg and 3 Np, and corners with 3 Hg.", "The magnetic order is undecided, since the lowest states are too close to rank with confidence.", "The gap depends on the order: in r²SCAN+U and on the same k-points, another state, with opposed spins and no net moment, has a gap that is 0.07 eV wider.", "Occupations of the f shells' natural orbitals, out of 1 for each spin, with U = 1 eV on Np: Np, majority 1.00 × 3, 0.99, 0.05, 0.02 × 2 and minority 0.04, 0.02 × 2, 0.01 × 4. These 5f orbitals are found without spin–orbit coupling, which would mix them, so the real states are combinations of them.", "The electrons with a U may settle in several states, and this is the lowest that a search found in this cell.", "The band gap runs from the top of the valence bands at the zone-boundary point k = (0.5, 0, 0.5) in the majority spin to the bottom of the conduction bands at the zone-boundary point k = (0.5, 0.5, 0) in the other. The least direct gap within one spin lies at the zone-boundary point k = (0.5, 0.5, 0). Here k is in the reciprocal axes of the conventional cell."]}, "run_times": {"relaxation_and_ground_state": ["The learned potential PET-OMat, first guess at the structure, which DFT may not use (14 atoms): 15 s on 4 vCPUs (AMD EPYC).", "r²SCAN+U single point, 25 runs (spin-polarised): from 19 s (14 atoms, 40 k-points, light settings) to 8.4 min (28 atoms, 9 k-points, light settings) on 16 vCPUs, summing to 84 min.", "r²SCAN+U single point, 10 runs (14 atoms, 18 k-points, spin-polarised, light settings): 16 s to 4.2 min each on 4 vCPUs (AMD EPYC), summing to 35 min.", "r²SCAN+U single point (28 atoms, 50 k-points, spin-polarised): 12 min on 32 vCPUs (AMD EPYC).", "r²SCAN+U search for the lowest filling of the orbitals, 3 runs (14 atoms, spin-polarised, light settings): from 3.0 min (8 k-points) to 9.8 min (6 k-points) on 4 vCPUs, summing to 20 min.", "r²SCAN+U relaxation, with its SCF unconverged, 7 runs (14 atoms, spin-polarised): from 64 s (3×3×3 k-mesh) to 41 min (72 k-points, 24 steps) on 16 vCPUs, summing to 93 min.", "r²SCAN+U relaxation, unconverged (14 atoms, 72 k-points, spin-polarised, 30 steps): 39 min on 32 vCPUs (AMD EPYC).", "r²SCAN+U relaxation (14 atoms, 96 k-points, spin-polarised, 18 steps): 25 min on 32 vCPUs (AMD EPYC).", "r²SCAN+U relaxation, 5 runs (14 atoms, spin-polarised): from 75 s (18 k-points, 2 steps) to 67 min (32 k-points, 31 steps) on 16 vCPUs, summing to 1.8 h.", "r²SCAN+U single point, with its SCF unconverged (28 atoms, 50 k-points, spin-polarised): 12 min on 16 vCPUs (Intel Xeon).", "r²SCAN+U single point with band energies, 3 runs (14 atoms, spin-polarised): from 46 s (18 k-points, bands at 15 k-points) to 7.1 min (100 k-points, bands at 108 k-points) on 16 vCPUs (Intel Xeon), summing to 10 min.", "r²SCAN+U+SOC single point with band energies, 2 runs (14 atoms, 18 k-points): 4.0 min (bands at 15 k-points) and 27 min (with a search for the band edges over many further k-points) on 16 vCPUs (Intel Xeon).", "Together these used 134 vCPU-hours."]}}